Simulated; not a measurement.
{"material": "amorphous Ni₆₁Pt₂₂B₁₇", "nominal_atomic_percent": {"B": 17.0, "Ni": 61.0, "Pt": 22.0}, "how_its_cells_were_made": "The learned potential PET-MAD-S 1.6 cooled 6 melts of about 100 atoms (starting temperature 3500 to 3900 K) at 97 to 110 K/ps, with its pressure corrected to DFT's, to 45% of their starting temperature, and then to 300 K in a few ps. VASP, in r²SCAN at one k-point, without spin, then relaxed each glass's atoms and volume at 0 K. So fast a quench leaves more disorder than a real glass has, and the composition may really crystallise or unmix.", "cell": "Number 1 of 6. One cell's values scatter about the glass's.", "atoms_in_the_cell": {"B": 18, "Ni": 64, "Pt": 23}, "structure": {"method": "A learned potential's quench, relaxed in r²SCAN by VASP.", "cubic_cell_side_angstrom": 10.491, "positions_angstrom": {"B": [[5.96, 2.97, 10.06], [7.44, 0.85, 1.54], [3.94, 9.67, 2.64], [5.41, 8.66, 0.14], [2.17, 6.51, 4.17], [1.57, 7.16, 0.8], [0.77, 4.08, 3.55], [3.1, 0.27, 5.64], [3.11, 3.09, 6.3], [8.9, 8.54, 2.74], [1.64, 0.52, 1.72], [6.1, 6.37, 8.38], [3.23, 4.63, 9.22], [9.21, 6.92, 5.56], [2.65, 9.87, 9.49], [5.69, 1.69, 5.33], [5.04, 5.93, 1.68], [8.26, 4.74, 7.62]], "Ni": [[5.07, 2.84, 6.89], [8.99, 1.61, 2.64], [0.3, 10.06, 7.9], [4.82, 10.36, 4.38], [5.74, 8.31, 3.79], [5.26, 6.64, 10.28], [9.42, 3.7, 9.88], [10.29, 7.81, 1.51], [6.93, 0.13, 8.07], [7.83, 10.02, 3.4], [8.76, 9.84, 1.15], [9.61, 3.48, 7.07], [8.03, 6.83, 7.46], [8.33, 5.11, 5.56], [9.05, 6.63, 3.39], [2.69, 0.45, 7.77], [1.18, 5.87, 2.55], [3.74, 4.89, 6.96], [6.36, 5.0, 6.96], [0.09, 10.03, 2.77], [3.38, 1.42, 2.07], [4.45, 7.9, 1.74], [5.83, 10.03, 2.13], [2.24, 8.58, 8.0], [4.87, 0.49, 6.71], [4.33, 7.09, 7.96], [2.11, 3.65, 2.02], [2.46, 10.44, 3.67], [6.09, 4.52, 0.78], [3.86, 6.01, 3.27], [2.52, 1.28, 10.18], [6.62, 10.25, 10.39], [0.94, 7.95, 3.74], [4.58, 9.39, 8.77], [8.58, 9.26, 6.71], [7.73, 2.83, 0.98], [3.73, 8.94, 6.23], [9.92, 5.54, 8.43], [0.34, 1.87, 0.89], [10.11, 3.81, 1.99], [7.4, 7.37, 5.09], [3.8, 1.99, 4.73], [2.16, 8.88, 1.83], [7.46, 5.34, 9.36], [0.19, 5.73, 0.33], [3.32, 8.21, 4.01], [5.14, 4.52, 8.93], [3.93, 3.25, 0.15], [0.52, 7.75, 9.58], [7.98, 3.87, 3.36], [7.03, 0.17, 5.55], [9.86, 3.25, 4.7], [8.94, 1.12, 7.34], [6.68, 8.11, 9.13], [4.03, 10.1, 0.56], [3.04, 2.86, 8.25], [5.58, 1.71, 1.05], [1.37, 4.08, 6.94], [1.59, 1.76, 5.99], [3.05, 7.97, 10.14], [5.46, 4.07, 4.87], [8.78, 7.08, 10.15], [9.45, 8.7, 4.65], [2.42, 6.9, 6.07]], "Pt": [[3.1, 5.67, 0.77], [7.31, 2.91, 8.47], [1.97, 6.07, 8.47], [0.57, 1.95, 8.42], [0.03, 7.61, 7.03], [4.93, 1.39, 9.1], [1.0, 1.9, 3.39], [1.3, 9.61, 5.68], [9.59, 0.71, 5.01], [1.45, 3.76, 10.07], [4.56, 3.64, 2.59], [8.85, 1.22, 9.93], [7.15, 7.88, 1.49], [8.36, 5.34, 1.3], [7.54, 2.69, 5.73], [2.65, 4.25, 4.58], [6.45, 1.81, 3.36], [4.95, 6.57, 5.47], [0.71, 10.03, 0.03], [8.88, 9.22, 9.13], [6.46, 5.83, 3.22], [0.33, 5.61, 5.07], [6.1, 8.65, 6.74]]}}, "density": {"method": "The volume that VASP's r²SCAN gave after the learned potential's quench.", "known_error": "Against 31 measured amorphous metals it was 3% high on average, and its root-mean-square error in a change was 9%.", "g_per_cm3": 12.1}, "resistivity": {"method": "Calculated by the Kubo–Greenwood formula, in r²SCAN without spin, by our plane-wave PAW DFT code, at 500 eV on a shifted 3×3×3 mesh. The formula's delta function is broadened to a half-width of 0.1 eV at 1/e of its height. The conductivity is averaged over the axes. The structure is VASP's relaxed one, with no thermal motion, so the temperature enters only by the Fermi function. Spin–orbit coupling, localisation beyond the cell, and a real sample's impurities, voids and surfaces are left out.", "known_error": "It narrowly missed our bar on 93 measured amorphous metals with under 40% of Mn, Fe and Co. It was about 10% low on average, and the root-mean-square error of the logarithm was 26% (32% among films), against 53% for one constant. By a split made afterwards, the 71 that are based on transition metals give 21% against 28%, with 83% of clearly different pairs in the right order, where our bar is 85%. All ten that measure over 300 µΩ cm came out at 0.4 to 0.7 of that. Only one of the 93 held nitrogen, and none was a boride or phosphide of an early transition metal.", "cautions": ["Some of these results are doubtful; see the notes after them."], "at_300_k_microohm_cm": 91.9, "at_other_broadenings_microohm_cm": {"0.05 eV": 89.4, "0.2 eV": 96.5, "0.4 eV": 107.0}, "notes_on_the_results": {"cautions": ["Among the 16 checked alloys that were calculated at under 100 µΩ cm, one constant did nearly as well as this method (27% against 24%), and so good a conductor can need a larger cell."]}}, "density_of_states": {"method": "Our sums over the same levels, in r²SCAN without spin, by our plane-wave PAW DFT code, each broadened by exp(−x²/s²) with s = 0.15 eV, and counting both spins.", "known_error": "It wasn't checked against measurements. A measured Sommerfeld coefficient is larger than the bare one, by the electrons' coupling to vibrations and spins.", "at_the_fermi_level_per_ev_and_atom": 1.1}, "run_times": ["r²SCAN ground state and Kubo–Greenwood sums in our DFT code (105 atoms): 239 s on 16 vCPUs (AMD EPYC)."]}